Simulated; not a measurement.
{"material": "amorphous In₅₃Ga₄₇ oxide", "family": "amorphous oxide semiconductors", "design": {"base": "Ga", "second": "In", "second_percent": 53, "third": null, "third_percent": 0, "fourth": null, "fourth_percent": 0}, "nominal_atomic_percent": {"Ga": 18.8, "In": 21.2, "O": 60.0}, "method": "One cell of this glass, which learned potentials quenched from the melt and DFT then relaxed. One cell's values scatter about the glass's. Springs kept the hot anions from pairing. So fast a quench leaves more disorder than a real glass has, and the composition may really crystallise or unmix. VASP then calculated the cells in r²SCAN+rVV10 at one k-point, without spin. A cell counts as relaxed if no force is over 0.15 eV/Å. A learned potential proposes how the ions follow a strain or a field, and directions in which it slides are pinned. That can leave one cell's modulus a fifth too high. The moduli are Voigt's averages, an upper bound. Neighbours are counted within 1.32 times the cation's usual distance to its three nearest anions, and their means are over the cations. The mean bond length averages each kind of bond's median. The formation energy is from the elements' crystals and molecules, whose runs had their own cutoff and k-meshes, with no correction. The electrons' responses are plain r²SCAN's. ε∞ is from our DFT code, by perturbation theory on a 3×3×3 mesh, with the cells as VASP had relaxed them. The ions' part of κ is VASP's, with Born charges from a finite field at one k-point. The spectrum is VASP's, of independent electrons on a 3×3×3 mesh, with the empty bands raised by HSE06's shift. Tauc's line is fitted where α is 30,000 to 200,000 per cm, and no gap is given where it ends well below the cells' lowest transitions. The index is at 633 nm, from our DFT code's ε∞, with that spectrum's dispersion.", "check_against_measurements": {"summary": "Against measurements on dense films and bulk glasses of oxides and oxynitrides, this method's mean error, and its root-mean-square error in a change, were: density 1% low and 5% (45 cases); Young's modulus 18% low and 21% (29 cases); index 1% high and 3% (34 cases); dielectric constant κ 3% low and 37% (76 cases); Tauc gap 13% low and 23% (31 cases, and 1 with no value). Over amorphous materials of all sorts, they were 1% high and 2% for 50 bond lengths, and 1% high and 13% for 53 coordination numbers. No formation energy or thermal conductivity was compared. Those cases had ε∞ from VASP's finite field at one k-point, so the index and κ with our DFT code's ε∞ haven't been compared with measurements.", "properties": {"density": {"bar": "met", "least_change_taken_as_resolved": "12%"}, "Young's modulus": {"bar": "missed, with an error in a change of 21% (23% among films), against a bar of 11% and 64% for predicting no change", "least_change_taken_as_resolved": "26%"}, "refractive index": {"bar": "missed, with an error in a change of 4.1% among films, against a bar of 3.5% and 19% for predicting no change", "least_change_taken_as_resolved": "7%"}, "dielectric constant κ": {"bar": "missed, with an error in a change of 37% (45% among films), against a bar of 15% and 90% for predicting no change", "least_change_taken_as_resolved": "57%"}, "mean bond length": {"bar": "missed, with an error in a change of 2.7% among films, against a bar of 2% and 22% for predicting no change", "least_change_taken_as_resolved": "4%"}, "mean coordination number": {"bar": "missed, with an error in a change of 13% (15% among films), against a bar of 10% and 69% for predicting no change", "least_change_taken_as_resolved": "17%"}}}, "atoms_in_the_cell": {"Ga": 19, "In": 21, "O": 60}, "density_g_per_cm3": 5.897, "youngs_modulus_gpa": 92.159, "mean_coordination": 4.95, "mean_bond_length_angstrom": 2.026, "formation_energy_ev_per_atom": -1.874, "static_dielectric_constant": 13.886, "refractive_index": 2.033, "bulk_modulus_gpa": 94.991, "shear_modulus_gpa": 34.431, "electronic_dielectric_constant": 3.943, "hse06_gap_between_levels_at_gamma_ev": 2.572, "failures": [], "structure_from_the_learned_potential": {"cubic_cell_side_angstrom": 11.016, "positions_angstrom": {"Ga": [[5.604, 8.527, 10.944], [0.226, 7.521, 4.304], [3.5, 8.312, 8.634], [3.666, 0.69, 8.742], [5.052, 4.497, 5.276], [7.751, 1.091, 3.972], [4.204, 1.986, 3.49], [5.264, 0.335, 5.91], [0.277, 10.7, 10.613], [1.782, 0.295, 1.979], [8.869, 5.893, 8.721], [8.847, 8.297, 6.547], [4.595, 8.873, 2.784], [7.389, 7.324, 2.172], [2.744, 9.862, 4.848], [6.44, 0.222, 1.537], [0.891, 5.469, 1.734], [10.674, 10.532, 5.072], [5.725, 5.773, 7.827]], "In": [[3.855, 5.455, 2.799], [6.046, 5.091, 10.769], [0.548, 2.332, 9.165], [2.056, 8.023, 0.947], [2.777, 2.828, 0.488], [1.862, 1.857, 5.919], [10.496, 2.572, 3.437], [9.024, 8.362, 10.358], [8.417, 1.634, 10.455], [3.565, 3.715, 8.5], [8.164, 5.466, 4.827], [9.282, 4.534, 0.591], [9.724, 10.097, 2.148], [1.143, 5.794, 9.131], [7.022, 10.448, 8.339], [8.935, 2.029, 6.681], [0.743, 9.475, 7.984], [2.593, 6.58, 6.161], [6.82, 3.636, 2.444], [0.143, 4.43, 6.258], [5.779, 7.957, 5.615]], "O": [[9.544, 10.933, 0.221], [6.163, 8.04, 3.471], [3.923, 3.69, 4.077], [1.084, 9.808, 1.106], [9.221, 3.837, 5.59], [8.258, 1.083, 8.371], [0.199, 0.643, 2.925], [9.353, 7.166, 5.159], [2.859, 10.052, 8.407], [6.333, 6.998, 0.652], [4.593, 9.672, 5.281], [10.612, 4.238, 2.078], [6.974, 8.994, 9.793], [4.043, 2.069, 9.952], [1.318, 1.235, 0.238], [10.204, 9.583, 6.617], [3.799, 1.152, 5.097], [2.673, 1.932, 7.767], [2.124, 4.89, 7.349], [6.867, 1.155, 5.57], [1.175, 6.371, 0.074], [8.0, 5.644, 2.641], [7.245, 9.268, 6.556], [1.858, 8.312, 5.233], [1.851, 7.564, 8.097], [5.896, 1.57, 2.804], [6.691, 0.696, 10.85], [5.027, 4.196, 7.039], [6.604, 4.13, 4.444], [6.814, 6.297, 6.304], [10.984, 8.919, 9.89], [3.102, 1.572, 2.128], [1.815, 3.847, 9.853], [5.363, 9.74, 1.334], [0.362, 0.318, 8.885], [4.563, 5.366, 9.37], [1.004, 3.166, 4.658], [5.218, 0.286, 7.762], [3.854, 8.289, 10.414], [10.999, 2.457, 7.146], [7.172, 5.249, 8.89], [4.265, 6.206, 4.851], [4.573, 7.388, 7.419], [7.78, 10.733, 2.757], [10.53, 9.209, 3.84], [8.95, 7.664, 8.258], [9.243, 6.232, 10.518], [9.491, 0.937, 4.956], [2.379, 4.447, 1.779], [8.699, 8.39, 1.427], [3.071, 10.009, 3.041], [3.69, 7.417, 2.099], [10.436, 5.187, 8.124], [0.824, 7.08, 2.576], [7.459, 3.601, 0.392], [1.394, 10.889, 5.643], [8.498, 2.444, 2.92], [0.836, 5.978, 5.125], [9.89, 3.017, 10.23], [5.107, 4.39, 1.504]]}}, "structure_relaxed_by_dft": {"cubic_cell_side_angstrom": 10.976, "positions_angstrom": {"Ga": [[5.576, 8.483, 10.968], [0.229, 7.516, 4.299], [3.497, 8.289, 8.661], [3.682, 0.704, 8.693], [5.051, 4.429, 5.324], [7.744, 1.08, 3.949], [4.172, 1.919, 3.486], [5.283, 0.212, 5.813], [0.243, 10.664, 10.494], [1.738, 0.299, 1.931], [8.838, 5.843, 8.695], [8.783, 8.261, 6.507], [4.634, 8.839, 2.941], [7.415, 7.265, 2.149], [2.685, 9.92, 4.751], [6.442, 0.188, 1.526], [0.899, 5.477, 1.694], [10.59, 10.516, 5.047], [5.732, 5.772, 7.842]], "In": [[3.822, 5.395, 2.868], [5.957, 5.039, 10.755], [0.51, 2.367, 9.177], [2.109, 8.07, 1.086], [2.797, 2.844, 0.495], [1.836, 1.873, 5.911], [10.456, 2.604, 3.418], [8.989, 8.326, 10.282], [8.334, 1.675, 10.412], [3.542, 3.739, 8.483], [8.152, 5.444, 4.769], [9.173, 4.562, 0.652], [9.733, 10.055, 2.087], [1.118, 5.829, 9.132], [6.993, 10.409, 8.342], [8.903, 2.07, 6.679], [0.782, 9.498, 7.859], [2.598, 6.602, 6.166], [6.759, 3.572, 2.427], [0.169, 4.442, 6.217], [5.791, 7.855, 5.598]], "O": [[9.476, 10.939, 0.174], [6.253, 7.888, 3.493], [3.896, 3.589, 4.167], [0.949, 9.768, 1.075], [9.211, 3.827, 5.524], [8.173, 1.128, 8.334], [0.188, 0.668, 2.934], [9.337, 7.129, 5.125], [2.854, 10.029, 8.42], [6.327, 6.928, 0.648], [4.627, 9.525, 4.948], [10.594, 4.221, 2.042], [6.915, 8.941, 9.772], [4.061, 2.088, 9.911], [1.317, 1.239, 0.198], [10.112, 9.56, 6.591], [3.711, 0.93, 5.022], [2.744, 1.955, 7.692], [2.13, 4.895, 7.33], [6.793, 1.19, 5.512], [1.295, 6.42, 0.094], [8.038, 5.551, 2.549], [7.173, 9.261, 6.5], [1.862, 8.344, 5.245], [1.863, 7.56, 8.063], [5.873, 1.527, 2.796], [6.631, 0.651, 10.776], [5.085, 4.145, 7.09], [6.574, 4.153, 4.4], [6.863, 6.244, 6.331], [10.905, 8.913, 9.729], [3.089, 1.559, 2.101], [1.806, 3.867, 9.842], [5.368, 9.663, 1.438], [0.364, 0.368, 8.781], [4.504, 5.422, 9.353], [1.021, 3.175, 4.626], [5.177, 0.17, 7.661], [3.813, 8.294, 10.459], [10.965, 2.494, 7.136], [7.145, 5.202, 8.929], [4.278, 6.145, 4.902], [4.602, 7.404, 7.418], [7.792, 10.665, 2.747], [10.48, 9.188, 3.819], [8.815, 7.619, 8.217], [9.344, 6.208, 10.459], [9.438, 0.98, 4.959], [2.356, 4.408, 1.833], [8.7, 8.347, 1.384], [2.921, 9.932, 2.916], [3.714, 7.38, 2.241], [10.418, 5.214, 8.05], [0.807, 7.08, 2.571], [7.38, 3.554, 0.38], [1.333, 10.861, 5.695], [8.469, 2.432, 2.866], [0.887, 5.976, 5.092], [9.804, 3.073, 10.189], [5.023, 4.318, 1.524]]}}, "run_times": ["r²SCAN response to a field in our DFT code, 3 runs (100 atoms): 27 to 28 s each on one H100."]}